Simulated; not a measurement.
{"material": "amorphous Zr₀.₈Si₀.₂O₂ on monolayer WS₂", "family": "amorphous insulators on monolayer channels", "design": {"channel": "WS2", "host": "Zr", "guest": "Si", "share": 0.2, "nitrogen": 0}, "what": "band alignment of amorphous Zr₀.₈Si₀.₂O₂ and monolayer WS₂, as the mean of 16 stacks", "method": "A stack is periodic, with one perfect trigonal prismatic sheet of 12 formula units between the two faces of a film of the insulator. The film was melted and quenched alone by the learned potential PET-MAD, with every mass set to 25 u, and four hydrogens on each face, which extra anions balance (two H₂O in an oxide). Restraints kept it within 21 Å, the anions apart, and each hydrogen on an anion near its face. That potential, with D3's dispersion, laid the sheet on the film and set the stack's height. Then r²SCAN+rVV10 relaxed its atoms for up to about eight steps at Γ, and r²SCAN at one other k-point lined up the sheet and the film's middle by the potentials at their atoms. The insulator's edges are medians over 6 cells of the glass alone, which PET-MAD quenched and r²SCAN relaxed. They are from PBE0 with 1/ε∞ of exact exchange, in one snapshot of PET-MAD's zero-point and 300 K vibrations. The sheet is cut from the 2H crystal, as r²SCAN+rVV10 relaxes that. Its edges are the free sheet's in HSE06, each moved as spin–orbit coupling moves r²SCAN's. The code is our DFT code, but for the crystal, the spin–orbit shifts and the glass's ε∞, which are VASP's. The optical permittivity is from r²SCAN in VASP.", "check_against_measurements": {"summary": "This method failed its check, against 20 barriers for holes by photoemission on MoS₂ and WS₂ of one or more layers. A change of insulator was 1.31 eV off (root mean square), where 0.5 was allowed and predicting no change gives 1.28. The values were 1.0 eV off, and the worst, one each of TiO₂ and ZnO, 2.5 eV. Three changes of channel on silica were 0.95 eV off, against 0.57. Six conduction edges by internal photoemission were from 0.4 eV too low to 1.4 eV too high. These figures are from before hydrogen was tethered to the anions in the melt. The channel's gap, which the barrier for electrons subtracts, is unchecked, as are the density, the permittivity and the bonds.", "properties": {}}, "caveats": ["The barriers rest on the dipoles of the film's faces, which the potential and the assumed amount of hydrogen set, and the standard errors leave that out. The potential feels no long-range field, and nothing keeps a film unpolarised. So a stack's barriers are for the film's middle, between faces whose own can differ by 2 eV. An insulator that is grown on a sheet may meet it quite differently, and its screening of the sheet's gap isn't included.", "A stack has a gap if r²SCAN gives it over 0.3 eV at its one k-point. The others are averaged in, and the mean is unsound if they are the majority.", "By our own rule, a cell is partly crystallised if its cations' strongest Bragg peak is over half a perfect crystal's. Glassy ones have 0.15 to 0.4 of it, and some lie between.", "The hybrid's gaps of these glasses can miss those of real films by about 2 eV either way. Silica's is 9.9 eV against a measured 8.9 (Afanas'ev and Stesmans, 2000).", "The quick quench leaves defects in some films, such as molecules of water, or silicon with under four anions."], "against_photoemission": "This very pair wasn't compared. In the check's ZrO₂ on monolayer WS₂, the barrier for holes is 0.57 eV below one group's measured value. This design may miss by another amount.", "percent_of_stacks_with_a_gap": 100.0, "channel_gap_ev": 2.09, "values": {"electron_barrier_ev": 1.439, "hole_barrier_ev": 2.573, "insulator_gap_ev": 6.101, "density_g_cm3": 4.483, "optical_permittivity": 3.846}, "standard_errors_of_sampling": {"electron_barrier_ev": 0.098, "hole_barrier_ev": 0.082, "insulator_gap_ev": 0.053, "density_g_cm3": 0.054, "optical_permittivity": 0.056}, "standard_deviation_between_stacks_ev": 0.288, "with_the_glass_edges_from": {"r2scan": {"electron_barrier_ev": 0.76, "hole_barrier_ev": 1.563}, "hse06": {"electron_barrier_ev": 1.124, "hole_barrier_ev": 2.296}, "dielectric_dependent_pbe0_at_rest": {"electron_barrier_ev": 1.533, "hole_barrier_ev": 2.732}}, "partly_crystallised_but_counted_with_the_rest": {"stacks": "0 of 16", "cells_of_the_glass": "0 of 6"}, "estimate_for_four_sheets": {"how": "No such stack was calculated. Four free sheets' edges are placed by the potentials at their outermost sheet's atoms, in the monolayer's line-up. They are from a 6×6 k-mesh, which can widen the gap by about 0.1 eV.", "electron_barrier_ev": 1.474, "hole_barrier_ev": 2.954, "channel_gap_ev": 1.674}, "definitions": "The barrier for holes is the channel's valence edge less the insulator's, and that for electrons is the insulator's conduction edge less the channel's. By our own rule, the glass's valence edge passes over one filled level for every 20 anions, which in oxides usually puts it 0.2 to 0.7 eV under the highest, and with nitrogen can put it further. Its conduction edge passes over up to as many empty levels that are spread over fewer than ten atoms.", "run_times": ["r²SCAN and HSE06 on the channel in our DFT code, 2 runs (3 to 12 atoms): 22 to 28 s each on 16 vCPUs (AMD EPYC, Intel Xeon).", "melt, quench and vibrations of the glass with PET-MAD, 6 runs (105 atoms): 1,976 to 2,163 s each on 4 vCPUs (AMD EPYC).", "r²SCAN relaxation of the glass in our DFT code, 6 runs (105 atoms): 172 to 545 s each on 16 vCPUs (AMD EPYC, Intel Xeon).", "levels of the glass in our DFT code, once with HSE06 and twice with dielectric-dependent PBE0, 6 runs (105 atoms): 219 to 463 s each on 16 vCPUs (AMD EPYC, Intel Xeon).", "melt and quench of the film with PET-MAD, 16 runs (132 atoms): 818 to 2,270 s each on 4 vCPUs (AMD EPYC, Intel Xeon).", "relaxation of the sheet on the film with PET-MAD and D3, 16 runs (168 atoms): 542 to 811 s each on 4 vCPUs (AMD EPYC).", "r²SCAN+rVV10 relaxation of the stack in our DFT code, 16 runs (168 atoms): 67 to 172 s each on 16 vCPUs (AMD EPYC, Intel Xeon)."]}